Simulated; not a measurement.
{"formula": "Rh5Ir6Cu", "space_group": "Immm", "property": "orbital make-up of the electronic states", "method": {"name": "r²SCAN, with Löwdin's projections of the states", "program": "our DFT code", "known_error": "In our tests on 61 crystals, our DFT code and VASP agreed within 0.05 eV on a centre and 1 point on a share nine times in ten, but another choice of orbitals often changes a share by 10 to 60% of itself, and typically moves a centre by 0.1 eV, or by 0.3 for an early metal's d and 0.7 for a metal's p."}, "notes": ["Our DFT code projects the states on free atoms' orbitals, made orthogonal by Löwdin's method, and our own script averages over energy, so counts and shares are approximate.", "A shell's centre is the mean energy of the middle 80% of its filled states, over all its element's atoms, and its marks are the means around their 10% and 90% points. Its count includes its share of the bonds, so a formally empty shell has one too.", "Energies are from the Fermi level, and states are counted down to −12 eV. A shell may have gaps between its marks, so its centre is a mean and needn't be a level. Weight in a distant band can pull a mark far out, and the centre too.", "Densities of states are of both spins, and are converged to about 5%, except beside narrow peaks and in dips. Those at the Fermi level are averaged over about 0.1 eV, so beside a steep edge they take in its tail.", "The rest of the states lies in shells that aren't named, such as most elements' outer s, or in no orbital, as between the atoms. Most metals' empty p shells aren't projected on, so their neighbours' counts and shares take in part of that weight.", "These states are calculated without spin–orbit coupling, which would split Ir 5d."], "structure": {"cell": {"a": 3.809, "b": 7.617, "c": 11.436}, "sites": [["Rh", "2a", 0, 0, 0], ["Rh", "4i", 0, 0, 0.3323], ["Rh", "4j", 0.5, 0, 0.1684], ["Ir", "4h", 0, 0.2513, 0.5], ["Ir", "8l", 0, 0.2504, 0.1662], ["Cu", "2d", 0.5, 0, 0.5]], "relaxed_in": "r²SCAN", "starting_structure": "a calculated one from the Alexandria database"}, "values": {"filled_shells": {"Rh 4d": {"electrons_per_atom": 8.1, "centre_eV": -3.42, "lower_mark_eV": -6.2, "upper_mark_eV": -0.8}, "Ir 5d": {"electrons_per_atom": 7.9, "centre_eV": -3.57, "lower_mark_eV": -6.3, "upper_mark_eV": -0.7}, "Cu 3d": {"electrons_per_atom": 9.7, "centre_eV": -2.91, "lower_mark_eV": -4.7, "upper_mark_eV": -1.3}}, "states_at_the_fermi_level_per_eV_per_atom": 1.19, "mean_states_per_eV_per_atom_in_ranges_from_the_fermi_level": {"−1.5 to 0 eV": 1.11, "−0.3 to 0 eV": 1.09, "0 to 0.3 eV": 1.16, "0 to 1.5 eV": 0.98}, "shares_at_the_fermi_level_percent": {"Ir 5d": 47, "Rh 4d": 45, "Cu 3d": 3, "the rest": 5}, "states_at_the_fermi_level_per_eV_per_atom_of_its_element": {"Rh 4d": 1.28, "Ir 5d": 1.11, "Cu 3d": 0.47}}, "ground_state": {"method": "r²SCAN", "program": "our DFT code", "energy_above_hull_meV_per_atom": 56, "magnetic_order": "none"}, "notes_on_the_results": {"notes": ["Within 1.5 eV of the Fermi level the density of states, per eV and atom and averaged over about 0.1 eV, is highest (1.31) at −1.25 eV. Within 1.5 eV of the Fermi level it is lowest (0.34) at the upper end of that range."]}, "run_times": {"this_property": ["Our DFT code, r²SCAN single point with density of states (12 atoms, 10×10×10 k-mesh, 19×19×19 k-mesh for the density of states): 2.3 min on 16 vCPUs (Intel Xeon)."]}}